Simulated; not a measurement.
{"property": "how strain changes a point defect's energies", "host": "C11b MoSi2", "formula": "MoSi2", "defect": "a vacancy of Si", "symbol": "v_Si", "method": "Plane-wave PAW DFT, in a supercell of 108 sites with 6×6×4 k-points, Methfessel–Paxton smearing of 0.2 eV and the defect's own symmetry, at 0 K and without vibrations, dispersion or spin–orbit coupling. It started on that site and was rattled and relaxed, and no other site was searched. PBEsol relaxed the atoms to 0.005 eV/Å without strain, and to 0.01 at each strain of the series. r²SCAN and RPBE each moved the atoms again, without strain. Each method has its own lattice and elastic constants, and its cutoff's middle is 390 eV in PBEsol, 450 eV in r²SCAN and 390 eV in RPBE. Each relaxed cell was searched for lower electronic states of that symmetry. A strained one starts from the unstrained structure and magnetic order, so another form may come lower under strain. Dipoles come from the stress less the perfect supercell's, averaged over the defect's own symmetry.", "known_error": "On about 4×4×4 k-points the main method (PBEsol, or RPBE in Fe, Co and Ni) missed 63 measured volumes of solutes and vacancies in elemental metals by just over 25% of their mean size on average, with every clear sign right, which narrowly fails a mark that was set beforehand. It was worst in iron and for both vacancies that were checked, whose contractions came out about twice the measured ones. No compound was checked. The series' departures from straight lines depend on the k-mesh, and are unsure.", "definitions": "Strain and stress are positive in tension. The conventional cell's a lies along x and its b in the plane of x and y, and tensors are listed as xx, yy, zz, yz, xz and xy. The elastic dipole is minus the formation energy's slope in the strain, with the atoms' chemical potentials fixed. The relaxation volume is that energy's slope in the pressure, where 1 Å³ is 6.24 meV/GPa. It's the crystal's change of volume at a fixed number of sites. An atom's listed neighbours are only its nearest, and may leave out bonds that are over about a tenth longer. So these volumes and the series leave out the new site that a vacancy's atom may take elsewhere, which its formation volume and enthalpy would include. Under biaxial strain the crystal is a film on the named plane with a free face, and under uniaxial stress a bar along the named direction with free sides, both by linear elasticity.", "notes": ["In this host the slopes under biaxial strain or uniaxial stress may depend on the k-mesh. In three of eight repeats on a finer k-mesh in non-cubic metals, a single defect's slope under biaxial strain or uniaxial stress moved by 12 to 17%, while its volume held."], "host_crystal": {"space_group": "I4/mmm", "a_b_c_Å": {"PBEsol": [3.19, 3.19, 7.82], "r²SCAN": [3.202, 3.202, 7.818], "RPBE": [3.231, 3.231, 7.904]}, "volume_per_atom_Å3": {"PBEsol": 13.27, "r²SCAN": 13.36, "RPBE": 13.75}, "bulk_modulus_GPa": {"PBEsol": 219, "r²SCAN": 218, "RPBE": 198}, "elastic_constants_in_PBEsol_GPa": {"C11": 416, "C12": 121, "C13": 95, "C33": 523, "C44": 206, "C66": 201}}, "structure_in_PBEsol": {"point_group_within_0.04_Å": "4mm", "in_words": "A site of Si, which in the perfect crystal has 10 neighbours at a mean 2.61 Å, is empty, with 5 Si at 2.45 to 2.46 Å and 5 Mo at 2.66 to 2.71 Å from its middle.", "nearest_atoms_Å": ["Si 0.00 0.00 2.45", "Si 1.49 -1.49 -1.28", "Si -1.49 1.49 -1.28", "Si -1.49 -1.49 -1.28", "Si 1.49 1.49 -1.28", "Mo -1.63 1.63 1.32", "Mo 1.63 -1.63 1.32", "Mo 1.63 1.63 1.32", "Mo -1.63 -1.63 1.32", "Mo 0.00 0.00 -2.71"]}, "elastic_dipole_eV": {"PBEsol": [-10.7, -10.7, 10.8, 0.0, 0.0, 0.0], "r²SCAN": [-10.8, -10.8, 12.1, 0.0, 0.0, 0.0], "RPBE": [-9.8, -9.8, 10.7, 0.0, 0.0, 0.0]}, "relaxation_volume_Å3": {"PBEsol": -3.3, "r²SCAN": -3.2, "RPBE": -3.2}, "slopes_of_the_formation_energy": {"meV_per_%_of_biaxial_strain": {"(0 0 1)": {"PBEsol": 253, "r²SCAN": 257, "RPBE": 233}}, "meV_per_%_of_strain_under_uniaxial_stress": {"[1 0 0]": {"PBEsol": 94, "r²SCAN": 98, "RPBE": 88}}}, "agreement_of_the_methods": "Each of the defect's volumes and slopes has 3 methods. Of the 3 that aren't close to zero, they agree on every sign, and their range is a median 9% of the largest size.", "series_in_PBEsol": {"hydrostatic_pressure": {"volume_change_%": [-1.5, 0.0, 1.5], "pressure_GPa": [3.39, 0.0, -3.16], "defect": {"change_in_formation_energy_meV": [-72, 0, 63], "mean_distance_from_an_empty_site_of_Si_to_its_neighbours_Å": [2.549, 2.564, 2.579]}}, "biaxial_strain_on_(0 0 1)": {"strain_%": [-2.0, -1.0, 0.0, 1.0, 2.0], "stress_GPa": [-10.84, -5.22, 0.0, 4.82, 9.27], "volume_change_per_unit_strain": 1.64, "defect": {"change_in_formation_energy_meV": [-571, -270, 0, 234, 428], "mean_distance_from_an_empty_site_of_Si_to_its_neighbours_Å": [2.537, 2.55, 2.564, 2.579, 2.596]}}, "uniaxial_stress_along_[1 0 0]": {"strain_%": [-1.0, 0.0, 1.0], "stress_GPa": [-3.78, 0.0, 3.65], "volume_change_per_unit_strain": 0.61, "defect": {"change_in_formation_energy_meV": [-118, 0, 68], "mean_distance_from_an_empty_site_of_Si_to_its_neighbours_Å": [2.559, 2.564, 2.569]}}}, "run_times": ["PBEsol relaxation, in the DFT code (107 atoms): 21 s on 32 vCPUs (AMD EPYC).", "PBEsol relaxation and search for lower states of the perfect supercell, in the DFT code (108 atoms): 67 s on 32 vCPUs (AMD EPYC).", "PBEsol relaxation and search for lower states, in the DFT code (107 atoms): 146 s on 32 vCPUs (AMD EPYC).", "PBEsol relaxations and searches for lower states under strain of the perfect supercell, in the DFT code, 3 runs (108 atoms): 133 to 243 s each on 32 vCPUs (AMD EPYC).", "PBEsol relaxations and searches for lower states under strain, in the DFT code, 3 runs (107 atoms): 277 to 574 s each on 32 vCPUs (AMD EPYC).", "r²SCAN relaxation and search for lower states of the perfect supercell, in the DFT code (108 atoms): 162 s on 32 vCPUs (AMD EPYC).", "r²SCAN relaxation and search for lower states, in the DFT code (107 atoms): 251 s on 32 vCPUs (AMD EPYC).", "RPBE relaxation and search for lower states of the perfect supercell, in the DFT code (108 atoms): 75 s on 32 vCPUs (AMD EPYC).", "RPBE relaxation and search for lower states, in the DFT code (107 atoms): 151 s on 32 vCPUs (AMD EPYC)."]}